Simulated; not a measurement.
{"formula": "C14H14Au2Cl2FeO2", "space_group": "P-1", "property": "relaxed structure and formation energy", "method": {"name": "r²SCAN+rVV10", "program": "dft", "known_error": "On molecular and organic crystals with hydrogen in our tests, none with a Hubbard U, it put 14 formation energies 0.1 eV per atom below their measured enthalpies, and made volumes 5% too small, on average. Its competing phases and elements may have used any of our builds. Put on one zero, their energies agreed within 0.13 meV per atom in nine of ten, but about one magnetic run in fifty ended in another state."}, "notes": ["The values with spin–orbit coupling rest on a further run, with no atom moved. All the others leave it out.", "The hull is built from a list of measured and predicted phases of these elements, in the same method. Most of those were relaxed by a learned potential and then loosely by DFT, which in a few left the potential's cell as it was.", "In our tests the cohesive energies of 22 transition metals missed by 0.4 eV per atom on average, and a compound carries its elements' errors in proportion.", "The formation energy leaves out zero-point energy, which matters with so much hydrogen.", "The cohesive energy is relative to free atoms, and not to free molecules.", "An organic compound can lie far above the hull and still keep, since its bonds change only over high barriers.", "The groups are judged by their atoms' distances, and leave out bonds to metals.", "A label such as Au1 counts that element's sites, in the structure's order.", "Our list of phases has no other structure of this formula, so none was compared."], "caution": "Some of these results are doubtful; see the notes after them.", "values": {"formation_energy_eV_per_atom": -0.097, "energy_above_hull_meV_per_atom": 284, "cohesive_energy_eV_per_atom": 4.71, "band_gap_eV": 1.93, "gap_is_direct": true, "least_direct_gap_eV": 1.93, "density_g_per_cm3": 3.2, "volume_Å3_per_atom": 10.9, "magnetic_order": "none", "formation_energy_with_spin_orbit_eV_per_atom": -0.095, "band_gap_with_spin_orbit_eV": 1.88, "least_direct_gap_with_spin_orbit_eV": 1.88, "covalent_groups_of_non_metals_per_formula_unit": {"C7H7O": 2}, "dimensions_of_bonding": 0, "is_polar": false, "nearest_neighbours_Å": {"H–C": 1.08, "C–O": 1.3, "C–C": 1.41, "Au–C": 1.96, "Fe–C": 2.01, "Au–Cl": 2.3}, "neighbours": {"Fe": "10 C at 2.01 to 2.06 Å", "Au1 and Au2": "1 C at 1.96 Å and 1 Cl at 2.30 to 2.31 Å (C–Au–Cl 175 to 178°)", "H1, H2, H3, H4, H5, H6, H7, H8, H9, H10, H11, H12, H13 and H14": "1 C at 1.08 to 1.09 Å", "C1, C2, C4, C5, C9, C12, C13 and C14": "1 H at 1.08 Å, 2 C at 1.41 to 1.45 Å (C–C–C 108 to 109°) and 1 Fe at 2.02 to 2.06 Å", "C3 and C11": "3 C at 1.43 to 1.45 Å and 1 Fe at 2.01 to 2.02 Å", "C6 and C10": "3 H at 1.09 Å and 1 O at 1.45 Å", "C7 and C8": "1 O at 1.30 to 1.31 Å, 1 C at 1.43 to 1.44 Å (O–C–C 113°) and 1 Au at 1.96 Å", "O1 and O2": "2 C at 1.30 to 1.45 Å (117 to 118° apart)", "Cl1 and Cl2": "1 Au at 2.30 to 2.31 Å"}, "shortest_distances_of_other_pairs_Å": {"Au–Au": 3.03}, "lowest_mixture_of_other_formulas": [{"formula": "CH4", "space_group": "I-43m", "share_of_atoms": 0.357, "formation_energy_eV_per_atom": -0.258, "structure_is_from": "the Materials Project"}, {"formula": "C", "share_of_atoms": 0.329}, {"formula": "FeCl2·2H2O", "space_group": "C2/m", "share_of_atoms": 0.257, "formation_energy_eV_per_atom": -1.12, "structure_is_from": "the Materials Project"}, {"formula": "Au", "share_of_atoms": 0.057}], "energy_above_that_mixture_meV_per_atom": 284}, "structure": {"cell": {"a": 6.709, "b": 10.131, "c": 12.185, "alpha": 101.46, "beta": 90.36, "gamma": 109.45}, "sites": [["Fe", "2i", 0.213, 0.0372, 0.253], ["Au", "2i", 0.0817, 0.587, 0.2048], ["Au", "2i", 0.3078, 0.3295, 0.7479], ["H", "2i", 0.0248, 0.9002, 0.9063], ["H", "2i", 0.0191, 0.6132, 0.4335], ["H", "2i", 0.0805, 0.0596, 0.5951], ["H", "2i", 0.1725, 0.2211, 0.4514], ["H", "2i", 0.2073, 0.7028, 0.5526], ["H", "2i", 0.2022, 0.3158, 0.2614], ["H", "2i", 0.2637, 0.397, 0.9964], ["H", "2i", 0.2711, 0.5859, 0.439], ["H", "2i", 0.2533, 0.8213, 0.0811], ["H", "2i", 0.3698, 0.317, 0.0902], ["H", "2i", 0.3822, 0.7538, 0.7246], ["H", "2i", 0.482, 0.9354, 0.5808], ["H", "2i", 0.459, 0.097, 0.0699], ["H", "2i", 0.5144, 0.369, 0.9743], ["C", "2i", -0.0101, 0.095, 0.181], ["C", "2i", 0.0387, 0.9879, 0.6528], ["C", "2i", 0.1051, 0.029, 0.7716], ["C", "2i", 0.0907, 0.1584, 0.3713], ["C", "2i", 0.1074, 0.2092, 0.2694], ["C", "2i", 0.1868, 0.6612, 0.4625], ["C", "2i", 0.2164, 0.1735, 0.8296], ["C", "2i", 0.2565, 0.7672, 0.3039], ["C", "2i", 0.3408, 0.9084, 0.1494], ["C", "2i", 0.3572, 0.3291, 1.004], ["C", "2i", 0.3617, 0.896, 0.2646], ["C", "2i", 0.4649, 0.8682, 0.7459], ["C", "2i", 0.4498, 0.0524, 0.1439], ["C", "2i", 0.4803, 0.0371, 0.3295], ["O", "2i", 0.2468, 0.1865, 0.9377], ["O", "2i", 0.2835, 0.7844, 0.4128], ["Cl", "2i", 0.1216, 0.6299, 0.9069], ["Cl", "2i", 0.4127, 0.4962, 0.6368]], "relaxed_in": "r²SCAN+rVV10", "before_relaxation": {"source": "a measured one from the Crystallography Open Database", "space_group": "P-1", "cell": {"a": 6.867, "b": 9.991, "c": 12.498, "alpha": 101.71, "beta": 91.57, "gamma": 108.99}, "sites": [["Fe", "2i", 0.2278, 0.0424, 0.2542], ["Au", "2i", 0.0773, 0.5837, 0.2033], ["Au", "2i", 0.2901, 0.3188, 0.7415], ["H", "2i", 0.0058, 0.8917, 0.8916], ["H", "2i", 0.0487, 0.6156, 0.4271], ["H", "2i", 0.0495, 0.0327, 0.602], ["H", "2i", 0.1846, 0.232, 0.44], ["H", "2i", 0.2051, 0.6932, 0.5362], ["H", "2i", 0.2079, 0.3147, 0.2601], ["H", "2i", 0.2631, 0.3889, 0.9912], ["H", "2i", 0.2644, 0.5877, 0.4381], ["H", "2i", 0.2684, 0.8312, 0.0914], ["H", "2i", 0.3716, 0.3216, 0.0711], ["H", "2i", 0.3722, 0.7687, 0.7235], ["H", "2i", 0.4691, 0.9413, 0.5935], ["H", "2i", 0.4722, 0.0886, 0.0841], ["H", "2i", 0.4778, 0.365, 0.9649], ["C", "2i", 0.0095, 0.1053, 0.1836], ["C", "2i", 0.0144, 0.9731, 0.6537], ["C", "2i", 0.0865, 0.0179, 0.7698], ["C", "2i", 0.1177, 0.1749, 0.3703], ["C", "2i", 0.1299, 0.2204, 0.2688], ["C", "2i", 0.1949, 0.6597, 0.4562], ["C", "2i", 0.1977, 0.1647, 0.824], ["C", "2i", 0.2581, 0.7635, 0.3013], ["C", "2i", 0.3448, 0.9064, 0.1519], ["C", "2i", 0.3456, 0.3259, 0.9946], ["C", "2i", 0.3664, 0.8932, 0.2642], ["C", "2i", 0.4534, 0.8689, 0.7434], ["C", "2i", 0.4576, 0.0506, 0.1484], ["C", "2i", 0.4922, 0.0347, 0.3296], ["O", "2i", 0.233, 0.1804, 0.9299], ["O", "2i", 0.2929, 0.7821, 0.4078], ["Cl", "2i", 0.1321, 0.6294, 0.9093], ["Cl", "2i", 0.3945, 0.4806, 0.6317]]}}, "measured": ["Measured at 100 K: a = 6.867 Å, b = 9.991 Å, c = 12.498 Å, α = 101.71°, β = 91.57° and γ = 108.99° (Bezuidenhout et al., Dalton transactions, 2014; COD 7028258). The relaxed volume is 3.4% smaller. In the measured cell, the relaxed fractional coordinates put every atom but H within 0.21 Å of its measured place, and every H within 0.32 Å. A measured place of H is often rough, above all where it was found with X-rays, which hardly see H and put it too near the atom that it is bonded to."], "notes_on_the_results": {"notes": ["DFT reaches this structure both by itself and after a learned potential has taken the relaxation's first steps. No distortion of lower symmetry was looked for, except any that an order of spins or orbitals brings, so the crystal may be unstable against one.", "The strongest bonds, judged by their lengths, form separate FeAu₂H₁₄C₁₄O₂Cl₂ groups, and the shortest contact between those is H–H at 2.27 Å. Between atoms other than H it is C–C at 3.26 Å.", "The formation energy is relative to ferromagnetic bcc Fe, fcc Au, H₂ molecules, graphite, O₂ molecules and Cl₂ molecules.", "No moments survive from a start with parallel spins.", "The band gap is direct, at Γ. The conduction bands are as low at the zone-boundary point k = (0, 0, 0.5), to within 0.01 eV. Here k is in the reciprocal axes of the conventional cell.", "In our tests on crystals of molecules, so narrow a gap in r²SCAN+rVV10 was typically 40 to 50% narrower than HSE06's."]}, "run_times": {"relaxation_and_ground_state": ["The learned potential PET-OMat, first guess at the structure, which DFT may not use (70 atoms): 66 s on 4 vCPUs (AMD EPYC).", "r²SCAN+rVV10 single point, 3 runs (70 atoms): from 20 s (12 k-points) to 78 s (18 k-points, spin-polarised) on 16 vCPUs (Intel Xeon), summing to 2.3 min.", "r²SCAN+rVV10 relaxation, 5 runs (70 atoms): from 37 s (18 k-points, 2 steps) to 1.9 min (12 k-points, 16 steps) on 16 vCPUs (Intel Xeon), summing to 5.1 min.", "r²SCAN+rVV10 single point with band energies, 2 runs (70 atoms, 18 k-points): 68 s (bands at 68 k-points) and 68 s (bands at 53 k-points) on 16 vCPUs (Intel Xeon).", "r²SCAN+rVV10+SOC single point with band energies (70 atoms, 12 k-points, bands at 12 k-points): 52 s on 16 vCPUs (Intel Xeon).", "Together these used 2.9 vCPU-hours."]}}